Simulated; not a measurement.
{"formula": "PrGeBO5", "space_group": "P3_1", "property": "electric field gradients and quadrupole couplings", "method": {"name": "r²SCAN", "program": "our DFT code", "known_error": "In our tests on 74 crystals, 83 quadrupole couplings of various elements lay typically 10% from the measured ones, and within 25% four times in five, though small ones can be far off."}, "notes": ["The gradients are for atoms at rest. Vzz is the tensor's principal value of largest size. A coupling is the size of eQVzz/h, for the isotope's tabulated quadrupole moment Q (Stone, IAEA, INDC(NDS)-0833, 2021). A site's number counts its element's sites in the structure's order.", "Any hyperfine field from the 4f moments of Pr is left out.", "The remaining notes are on the crystal's structure and ground state.", "Pr is calculated as trivalent, with its 4f electrons held in the core, so their moment and levels are left out. Its PAW file is pslibrary's, regenerated with an added f projector that was set by agreement with VASP.", "Pr's filled 4f level can really lie above the anions' bands, and narrow the gap greatly.", "The gap in r²SCAN is usually too narrow, unless a real 4f level lies inside it."], "caution": "Some of these results are doubtful; see the notes after them.", "structure": {"cell": {"a": 6.983, "c": 6.802}, "sites": [["Pr", "3a", 0.0021, 0.4156, 0], ["Ge", "3a", 0.4226, 0.0066, 0.1673], ["B", "3a", 0.0163, 0.8996, 0.9697], ["O", "3a", 0.02, 0.0646, 0.1019], ["O", "3a", 0.138, 0.6126, 0.6762], ["O", "3a", 0.1564, 0.3508, 0.3439], ["O", "3a", 0.3259, 0.1411, 0.3278], ["O", "3a", 0.5474, 0.3892, 0.6535]], "relaxed_in": "r²SCAN", "starting_structure": "a calculated one from the Materials Project"}, "values": {"sites": {"Pr": {"Vzz_1e21_V_per_m2": null}, "Ge": {"Vzz_1e21_V_per_m2": -10.9, "asymmetry": 0.86, "isotope": "73Ge", "quadrupole_coupling_size_MHz": 51.5, "highest_NQR_line_MHz": 8.03}, "B": {"Vzz_1e21_V_per_m2": 0.52, "asymmetry": 0.83, "Vzz_axis": "at right angles to c", "isotope": "11B", "quadrupole_coupling_size_MHz": 0.514, "highest_NQR_line_MHz": 0.285}, "O1": {"Vzz_1e21_V_per_m2": 9.61, "asymmetry": 0.85, "isotope": "17O", "quadrupole_coupling_size_MHz": 5.95, "highest_NQR_line_MHz": 1.61}, "O2": {"Vzz_1e21_V_per_m2": 8.84, "asymmetry": 0.14, "isotope": "17O", "quadrupole_coupling_size_MHz": 5.47, "highest_NQR_line_MHz": 1.64}, "O3": {"Vzz_1e21_V_per_m2": 8.25, "asymmetry": 0.66, "isotope": "17O", "quadrupole_coupling_size_MHz": 5.11, "highest_NQR_line_MHz": 1.43}, "O4": {"Vzz_1e21_V_per_m2": 8.45, "asymmetry": 0.61, "isotope": "17O", "quadrupole_coupling_size_MHz": 5.23, "highest_NQR_line_MHz": 1.47}, "O5": {"Vzz_1e21_V_per_m2": 8.95, "asymmetry": 0.07, "isotope": "17O", "quadrupole_coupling_size_MHz": 5.54, "highest_NQR_line_MHz": 1.66}}}, "ground_state": {"method": "r²SCAN", "program": "our DFT code", "energy_above_hull_meV_per_atom": 0, "magnetic_order_without_4f_moments": "none"}, "notes_on_the_results": {"notes": ["In 10²¹ V/m², Vzz comes out as −16.8 (asymmetry 0.28) at Pr. That isn't given as a value, since the 4f electrons are frozen as a round shell, which leaves out their own gradient.", "By Löwdin's projections, B's p orbital along the axis of Vzz holds 0.57 electrons, and the two across it 0.60 each on average. These counts move charge from anions to cations, so they compare only between sites with like neighbours, and to about 0.03 electron. In our tests an imbalance of under 0.2 electron followed the gradient poorly.", "Where the asymmetry is near 1, Vzz's sign and axis say little."]}, "run_times": {"this_property": ["Our DFT code, r²SCAN single point with electric field gradients (24 atoms, 150 k-points): 11 s on 16 vCPUs (AMD EPYC).", "Our DFT code, r²SCAN single point (24 atoms, 150 k-points): 15 s on 16 vCPUs (AMD EPYC).", "Together these used 6.9 vCPU-minutes."]}}